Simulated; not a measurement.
{"material": "amorphous Ti₈₈Hf₁₂ oxide", "family": "optical oxide films and glasses", "design": {"base": "Ti", "second": "Hf", "second_percent": 12, "third": null, "third_percent": 0, "fourth": null, "fourth_percent": 0}, "nominal_atomic_percent": {"Hf": 4.0, "O": 66.67, "Ti": 29.33}, "method": "The learned potential PET-MAD-S 1.6 cooled 6 melts of about 99 atoms (starting temperature 2500 to 3500 K) at 55 to 77 K/ps, with its pressure corrected to DFT's, to 45% of their starting temperature, and then to 300 K in a few ps. r²SCAN+rVV10 then relaxed each glass's atoms and volume at 0 K. Springs kept the hot anions from pairing. So fast a quench leaves more disorder than a real glass has, and the composition may really crystallise or unmix. VASP then calculated the cells in r²SCAN+rVV10 at one k-point, without spin. A cell counts as relaxed if no force is over 0.15 eV/Å. A learned potential proposes how the ions follow a strain or a field, and directions in which it slides are pinned. That can leave one cell's modulus a fifth too high. The moduli are Voigt's averages, an upper bound. Neighbours are counted within 1.32 times the cation's usual distance to its three nearest anions, and their means are over the cations. The mean bond length averages each kind of bond's median. The formation energy is from the elements' crystals and molecules, whose runs had their own cutoff and k-meshes, with no correction. The electrons' responses are plain r²SCAN's. The spectrum is of independent electrons on a finer mesh, with the empty bands raised by HSE06's shift. Tauc's line is fitted where α is 30,000 to 200,000 per cm, and no gap is given where it ends well below the cells' lowest transitions. The index is at 633 nm, from ε∞ in a finite field, with that spectrum's dispersion.", "check_against_measurements": {"summary": "Against measurements on dense films and bulk glasses of oxides and oxynitrides, this method's mean error, and its root-mean-square error in a change, were: density 1% low and 5% (45 cases); Young's modulus 18% low and 21% (29 cases); index 1% high and 3% (34 cases); dielectric constant κ 3% low and 37% (76 cases); Tauc gap 13% low and 23% (31 cases, and 1 with no value). Over amorphous materials of all sorts, they were 1% high and 2% for 50 bond lengths, and 1% high and 13% for 53 coordination numbers. No formation energy or thermal conductivity was compared.", "properties": {"density": {"bar": "met", "least_change_taken_as_resolved": "12%"}, "Young's modulus": {"bar": "missed, with an error in a change of 21% (23% among films), against a bar of 11% and 64% for predicting no change", "least_change_taken_as_resolved": "26%"}, "refractive index": {"bar": "missed, with an error in a change of 4.1% among films, against a bar of 3.5% and 19% for predicting no change", "least_change_taken_as_resolved": "7%"}, "dielectric constant κ": {"bar": "missed, with an error in a change of 37% (45% among films), against a bar of 15% and 90% for predicting no change", "least_change_taken_as_resolved": "57%"}, "Tauc gap": {"bar": "missed, with an error in a change of 23%, against a bar of 9% and 39% for predicting no change", "least_change_taken_as_resolved": "26%"}, "mean bond length": {"bar": "missed, with an error in a change of 2.7% among films, against a bar of 2% and 22% for predicting no change", "least_change_taken_as_resolved": "4%"}, "mean coordination number": {"bar": "missed, with an error in a change of 13% (15% among films), against a bar of 10% and 69% for predicting no change", "least_change_taken_as_resolved": "17%"}}}, "density_g_per_cm3": {"mean": 4.608, "standard_error": 0.039, "cells": 6}, "youngs_modulus_gpa": {"mean": 128.788, "standard_error": 5.768, "cells": 6}, "refractive_index": {"mean": 2.395, "standard_error": 0.006, "cells": 4}, "static_dielectric_constant": {"mean": 29.081, "standard_error": 0.91, "cells": 4}, "tauc_gap_ev": {"mean": 4.056, "standard_error": 0.028, "cells": 4}, "mean_coordination": {"mean": 5.747, "standard_error": 0.033, "cells": 6}, "mean_bond_length_angstrom": {"mean": 1.96, "standard_error": 0.003, "cells": 6}, "formation_energy_ev_per_atom": {"mean": -3.35, "standard_error": 0.003, "cells": 6}, "reuss_lower_bound_on_youngs_modulus_gpa": 117.261, "neighbours": {"Hf": {"O": {"number": 6.542, "median_distance_angstrom": 2.116}}, "O": {"Hf": {"number": 0.396, "median_distance_angstrom": 2.116}, "Ti": {"number": 2.477, "median_distance_angstrom": 1.935}}, "Ti": {"O": {"number": 5.638, "median_distance_angstrom": 1.935}}}, "spectrum": {"note": "Near and below the gap it includes the defect states that so fast a quench leaves.", "photon_energy_ev": [3.1, 3.6, 4.1, 4.6, 5.1, 5.6, 6.1, 6.6, 7.1], "epsilon_2": [0.0, 0.0, 0.059, 1.609, 4.91, 7.068, 7.03, 6.385, 5.786]}, "notes_on_the_results": {"remarks": ["HSE06's highest filled and lowest empty levels at Γ, which may be a defect's, lie 4.23, 4.06, 4.17, 4.12 eV apart in the cells. It puts the six levels on each side of the gap 1.18 eV further apart, on average, than r²SCAN does.", "Tauc's line is fitted to the cells' mean r²SCAN spectrum of independent electrons, raised by that much, where α is 30,000 to 200,000 cm⁻¹. α first reaches 10,000 cm⁻¹ at 4.20 eV and 100,000 cm⁻¹ at 4.60 eV.", "The cells' own indices are 2.386, 2.410, 2.386, 2.399, and those cells' mean density is 4.655 g/cm³."]}, "run_times": ["melt and quench on the learned potential PET-MAD-S 1.6, 6 runs (99 atoms): 3,578 to 5,046 s each on 4 vCPUs (Intel Xeon).", "r²SCAN+rVV10 relaxation in VASP, 6 runs (99 atoms): 529 to 4,996 s each on 16 vCPUs (AMD EPYC, Intel Xeon).", "r²SCAN response to a field in VASP, 4 runs (99 atoms): 1,376 to 2,299 s each on 16 vCPUs (AMD EPYC).", "r²SCAN+rVV10 force constants in VASP, 4 runs (99 atoms): 651 to 1,149 s each on 16 vCPUs (AMD EPYC, Intel Xeon).", "r²SCAN+rVV10 elastic constants in VASP, 6 runs (99 atoms): 952 to 1,590 s each on 16 vCPUs (AMD EPYC, Intel Xeon).", "HSE06 levels in VASP, 4 runs (99 atoms): 233 to 337 s each on 16 vCPUs (AMD EPYC, Intel Xeon).", "r²SCAN optical spectrum in VASP, 4 runs (99 atoms): 618 to 949 s each on 16 vCPUs (AMD EPYC, Intel Xeon)."]}